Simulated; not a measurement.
{"material": "amorphous La₅₀Si₅₀ oxide", "family": "silicate, aluminate and oxynitride glasses", "design": {"Al": 0, "Mg": 0, "Sr": 0, "La": 50, "Y": 0, "Sc": 0, "Ta": 0, "Ti": 0, "nitrogen": 0}, "nominal_atomic_percent": {"La": 18.18, "Si": 18.18, "O": 63.64}, "method": "A learned potential (a NEP fitted to r²SCAN) cooled 16 melts of about 402 atoms from 3700 K at 7 K/ps in LAMMPS. Anions were kept from pairing in the melts, and any percentage of N in the name is of the anions. The densities and neighbours are the potential's, at 300 K, over the 16 that stayed amorphous. The mean coordination counts the anions around a cation, which lie within 3.2 Å of La and 2.1 Å of Si. The neighbours are counted in the same way. The rest are means over small cells, which the potential quenched faster. r²SCAN in the DFT code relaxed the atoms without spin, in a cell whose volume the potential had set, and HSE06 was run on the result. A gap lies between a cell's highest filled and lowest empty levels at Γ, so tail and defect states count. The formation energy is from the elements' crystals and O₂ and N₂ molecules, with no correction. The quench is many orders of magnitude faster than any real melt's, and the glass has no hydrogen or pores, so a deposited film may be denser or lighter. This composition may crystallise or unmix when it is really melted.", "check_against_measurements": {"summary": "This method's density was compared with 56 measurements on bulk silicate, aluminate and oxynitride glasses, of which 23 were new after the potential's last refit. It was 4% low on average and 11% low at worst, in the only glass with Ta, and a change between two glasses was off by 3.7% (root mean square). Only one glass had Ti, and every one with nitrogen also had Mg, Sr, Sc, Y or La. The number density is the same quantity over the known mean mass, so it has the same errors. No deposited film was compared, and nor was any gap, formation energy or coordination number.", "properties": {"density": {"bar": "met", "least_change_taken_as_resolved": "8%"}, "number density": {"bar": "met", "least_change_taken_as_resolved": "8%"}}}, "density_g_per_cm3": {"mean": 4.556, "standard_error": 0.012}, "atoms_per_nm3": {"mean": 67.67, "standard_error": 0.135}, "mean_coordination": {"mean": 5.693, "standard_error": 0.014}, "formation_energy_ev_per_atom": {"mean": -3.363, "standard_error": 0.006}, "r2scan_gap_ev": {"mean": 4.453, "standard_error": 0.08}, "hse06_gap_ev": {"mean": 5.654, "standard_error": 0.093}, "each_glass_density_g_per_cm3": [4.458, 4.513, 4.514, 4.544, 4.593, 4.65, 4.591, 4.566, 4.52, 4.536, 4.505, 4.557, 4.552, 4.577, 4.628, 4.589], "neighbours": {"La": {"O": {"number": 7.385, "distance_angstrom": 2.576}}, "Si": {"O": {"number": 4.001, "distance_angstrom": 1.636}}}, "small_cells": {"asked": 6, "relaxed": 6, "with_hse06": 6, "whose_relaxation_ended_early": 0, "with_crystalline_order": 0}, "run_times": ["a learned potential's quench at 7 K/ps in LAMMPS, 4 melts to a run, 4 runs (399 to 404 atoms): 3,505 to 3,559 s each on 4 vCPUs (AMD EPYC).", "a learned potential's quench of 6 small cells in LAMMPS (77 atoms): 279 s on 4 vCPUs (Intel Xeon).", "r²SCAN relaxation, 6 runs (77 atoms): 48 to 97 s each on 16 vCPUs (Intel Xeon).", "r²SCAN single point, 6 runs (77 atoms): 17 to 27 s each on 16 vCPUs (Intel Xeon).", "HSE06 single point, 6 runs (77 atoms): 116 to 242 s each on 16 vCPUs (Intel Xeon)."]}